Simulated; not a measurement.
{"formula": "LaPdBi", "space_group": "F-43m", "property": "the elastic constants, and the bulk, shear and Young's moduli", "method": {"name": "small strains, starting from the crystal as relaxed in RPBE", "program": "our DFT code", "run_in": "RPBE", "as_run": ["Our DFT code strained the relaxed crystal, in RPBE."], "in_general": "The cell is strained slightly along each independent direction, its atoms are relaxed, and the elastic constants are read from the stresses, in the ground state's own method and magnetic order. The moduli are Hill's means for a dense polycrystal at 0 K. They say how a perfect crystal gives at first, and nothing of when it yields or breaks. Our DFT code, VASP or ABINIT gives the forces and stresses, and our own scripts fit the constants to them. Outside our DFT code they also relax the atoms, and they correct VASP's stress for its cutoff."}, "notes": ["Our DFT code strained the relaxed crystal, in RPBE."], "structure": {"cell": {"a": 7.022}, "sites": [["La", "4a", 0, 0, 0], ["Pd", "4c", 0.25, 0.25, 0.25], ["Bi", "4b", 0.5, 0.5, 0.5]], "relaxed_in": "RPBE", "starting_structure": "a calculated one from the Materials Project"}, "values": {"bulk_modulus_in_GPa": 63, "shear_modulus_in_GPa": 30, "Young's_modulus_in_GPa": 77}, "notes_on_the_results": {"notes": ["Elastic constants in GPa (atoms relaxed under strains of about 1%): C₁₁ = 110, C₁₂ = 40.0, C₄₄ = 26.4.", "A polycrystal, by Hill's mean: bulk modulus 63.4 GPa, shear modulus 29.6 GPa, Young's modulus 76.9 GPa, Poisson's ratio 0.30."]}, "run_times": {"this_calculation": ["Our DFT code, RPBE relaxation in a fixed cell for the elastic constants, 2 runs (3 atoms, 15×15×15 k-mesh): 22 s (5 steps) and 36 s (4 steps) on 16 vCPUs (AMD EPYC)."]}}